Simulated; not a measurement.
{"formula": "TlAlVF6", "space_group": "Imma", "property": "effective masses", "method": {"name": "r²SCAN+U without spin–orbit coupling or phonons, as the bare bands' conductivity masses, averaged over each edge's carriers at 300 K", "program": "The DFT code and BoltzTraP2 26.3.1"}, "notes": ["A carrier's mass is the harmonic mean over directions.", "The distance to the next band is the least at one k-point, among the states within 0.1 eV of the edge.", "Spin–orbit coupling on its heavy atoms can change the masses markedly.", "The moments are held in their order, which a real crystal may have lost at 300 K. Another order, even of nearly the same energy, can halve or double a heavy mass.", "Values are capped at 50 mₑ. A heavier mass is only rough, and the interpolation's noise can make it far too light.", "These masses can depend strongly on the U, and with the same U two codes differed by a quarter in one of our tests. Real carriers in such a crystal may hop as small polarons, which are left out.", "Coordinates of k are in the reciprocal axes of the conventional cell.", "The remaining notes are on the crystal's structure and ground state.", "In our tests on five chlorides and bromides, the gap in r²SCAN with a U was up to 1.5 eV too narrow. We have tested no fluoride, whose gap may be several eV too narrow.", "With spin–orbit coupling a gap in r²SCAN+U is usually too narrow, so it needn't be nearer the real one than the gap without.", "r²SCAN+U can choose the wrong magnetic order, or give one to a crystal that really has none."], "caution": "Some of these results are doubtful; see the notes after them.", "values": {"electron_mass_mₑ": 1.6, "electron_masses_by_direction_mₑ": {"along a": 0.94, "along c": 2.5, "along b": 2.6}, "electron_density_of_states_mass_mₑ": 4.0, "effective_density_of_conduction_states_at_300_K_per_cm3": 2e+20, "conduction_bottom_at": "near k = (0.67, 0, 0)", "distance_to_the_next_conduction_band_of_its_spin_eV": 0.23, "hole_mass_mₑ": "over 50", "hole_masses_by_direction_mₑ": {"along b": "over 50", "along c": "over 50", "along a": "over 50"}, "hole_density_of_states_mass_mₑ": 39, "effective_density_of_valence_states_at_300_K_per_cm3": 6.1e+21, "valence_top_at": "zone-boundary point k = (0, 0, 1)", "distance_to_the_next_valence_band_of_its_spin_eV": 0.03}, "structure": {"cell": {"a": 7.106, "b": 7.177, "c": 10.053}, "sites": [["Tl", "4e", 0, 0.25, 0.6315], ["Al", "4c", 0.25, 0.25, 0.25], ["V", "4a", 0, 0, 0], ["F", "4e", 0, 0.25, 0.2847], ["F", "4e", 0, 0.25, 0.8976], ["F", "16j", 0.2206, 0.0726, 0.1263]], "relaxed_in": "r²SCAN+U (U = 1 eV on V)", "starting_structure": "a calculated one from the Alexandria database"}, "ground_state": {"method": "r²SCAN+U", "program": "dft", "energy_above_hull_meV_per_atom": 0, "magnetic_order": "antiferromagnetic"}, "notes_on_the_results": {"notes": ["The valence band comes within 0.02 eV of its top at a point near k = (0.67, 0, 0) too.", "Holes, whose edge lies at the zone-boundary point k = (0, 0, 1): 180 mₑ along b, 340 along c and 670 along a, with a harmonic mean of 300. Their band comes within 0.02 eV of that edge at a point near k = (0.67, 0, 0), where the gap counts as direct. Their density-of-states mass, with all bands and valleys, is 38.9 mₑ. At the edge's own wavevector, the next band of its spin lies 0.07 eV lower. Among the states within 0.1 eV of the edge, that vertical distance falls to about 0.03 eV."], "on_the_method": {"known_error": "We have no test on magnets or on bands as narrow as its holes', whose masses depend strongly on the functional and the U, and whose real carriers often hop as small polarons."}}, "run_times": {"this_property": ["r²SCAN+U single point with band energies, 7 runs (18 atoms, 144 k-points, spin-polarised): from 8 s (bands at 1 k-point) to 79 s (bands at 320 k-points) on 16 vCPUs, summing to 4.7 min.", "BoltzTraP2, band interpolation and Boltzmann transport (18 atoms, 10 bands, 604 irreducible k-points): 33 s on 4 vCPUs (AMD EPYC).", "Together these used 78 vCPU-minutes."]}}